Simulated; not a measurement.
{"formula": "LaCeHgO2", "space_group": "I4mm", "property": "plasma frequency and Fermi velocity", "method": {"name": "r²SCAN", "program": "The DFT code and BoltzTraP2 26.3.1", "known_error": "In our tests on 28 metals, its plasma frequencies missed the measured ones by 13% in the median and were mostly too high, most of all in the magnets Fe and FeSn, at 1.7 and 2.6 times the measured."}, "notes": ["BoltzTraP2 interpolated the bands from 525 irreducible k-points. The sums over the Fermi surface are at 300 K, without spin–orbit coupling. The plasma frequency is Drude's, unscreened. All electrons are taken to have one mean free path λ, which isn't calculated. Correlations that make electrons heavier are left out.", "These are the figures of the magnetic order that is given, and can change much with that order.", "Where Ce's 4f states lie at the Fermi level, their correlation can make the real velocity and plasma frequency far lower.", "The remaining notes are on the crystal's structure and ground state.", "r²SCAN leaves the 4f electron of trivalent Ce at the Fermi level, which can make an insulator a metal. A partly filled 4f shell has several states in r²SCAN, and a calculation can end in one that is up to 0.1 eV per atom above the lowest.", "Without a U, r²SCAN can turn an insulating oxide or halide with moments into a metal.", "r²SCAN can give a metal moments that are too large, or that the real one lacks, and can choose the wrong order."], "caution": "The crystal's structure or ground state is in some doubt; see the notes after the results.", "structure": {"cell": {"a": 4.118, "c": 12.841}, "sites": [["La", "2a", 0, 0, 0], ["Ce", "2a", 0, 0, 0.3182], ["Hg", "2a", 0, 0, 0.6564], ["O", "4b", 0, 0.5, 0.4038]], "relaxed_in": "r²SCAN", "starting_structure": "a calculated one from the Alexandria database"}, "values": {"plasma_frequency_eV": 3.08, "rms_fermi_velocity_1e5_m_per_s": 4.22, "resistivity_times_mean_free_path_1e-16_ohm_m2": 25.0, "lowest_plasma_frequency_eV": 1.68, "highest_plasma_frequency_eV": 3.58, "resistivity_times_mean_free_path_along_best_axis_1e-16_ohm_m2": 19.1, "resistivity_times_mean_free_path_along_worst_axis_1e-16_ohm_m2": 65.4, "spin_polarisation_of_current_percent": -33}, "ground_state": {"method": "r²SCAN", "program": "dft", "energy_above_hull_meV_per_atom": 0, "magnetic_order": "ferromagnetic", "kind_of_order_is_decided_in_this_method": false}, "notes_on_the_results": {"notes": ["The plasma frequency is 3.58 eV in the ab plane and 1.68 along c, with a root mean square of 3.08.", "The resistivity times λ is 19.1 × 10⁻¹⁶ Ω m² in the ab plane and 65.4 along c, with a harmonic mean of 25.0.", "The mean plasma frequency is 1.79 eV for the majority spin and 2.51 eV for the minority spin, which add in squares. In these sums the two spins have 0.30 and 0.14 states per eV and atom, with root-mean-square velocities of 2.97 and 6.10 × 10⁵ m/s. With one relaxation time, the current's spin polarisation is 33%, in favour of the minority spin.", "The remaining notes are on the crystal's structure and ground state.", "The magnetic order is undecided, since the states that were compared may fill their orbitals differently."]}, "run_times": {"this_property": ["r²SCAN single point with band energies (5 atoms, 800 k-points, bands at 87 k-points, spin-polarised): 1.7 min on 4 vCPUs (Intel Xeon).", "r²SCAN single point with band energies, 4 runs (5 atoms, 800 k-points, spin-polarised): from 43 s (bands at 180 k-points) to 86 s (bands at 525 k-points) on 16 vCPUs (Intel Xeon), summing to 4.1 min.", "BoltzTraP2, band interpolation and Boltzmann transport, 3 runs (5 atoms, 7 bands): from 6 s (87 irreducible k-points) to 9 s (525 irreducible k-points) on 4 vCPUs (AMD EPYC), summing to 22 s.", "Together these used 73 vCPU-minutes."]}}